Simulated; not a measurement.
{"formula": "K2SiF6", "space_group": "P6_3mc", "property": "dielectric response", "method": {"name": "r²SCAN perturbation theory, at 0 K", "program": "dft", "known_error": "In our tests against measurements, in r²SCAN, electronic permittivities of main-group and closed-shell compounds were typically 4% too high (65 crystals), and static ones under 20 were 4% off (85, mostly measured at room temperature)."}, "notes": ["The indices and the reflectance, at normal incidence, hold well below the gap and above the vibrations, and the polarisability is by Clausius and Mossotti's relation. A single permittivity is a mean over directions, and the single index and the reflectance follow from the mean electronic permittivity. The principal indices are listed lowest first, and the birefringence is their spread.", "Tensors have x along a and y in the plane of a and b, and a Born tensor is that of the atom at its site's listed position, with a row for each direction of the field. An element's sites are numbered in the structure's order.", "The listed frequencies are harmonic, at Γ and transverse, with each degenerate set given once. Stability away from Γ wasn't calculated.", "The static permittivity is for a cell that keeps its shape, so it leaves out any part from a piezoelectric strain.", "The remaining notes are on the crystal's structure and ground state.", "The gap of a halide in r²SCAN is typically 25 to 35% too narrow, by our tests."], "structure": {"cell": {"a": 5.596, "c": 9.142}, "sites": [["K", "2a", 0, 0, 0], ["K", "2b", "1/3", "2/3", 0.2214], ["Si", "2b", "1/3", "2/3", 0.8393], ["F", "6c", 0.1887, 0.8113, 0.7351], ["F", "6c", 0.4756, 0.5244, 0.9479]], "relaxed_in": "r²SCAN", "starting_structure": "a measured one from the Crystallography Open Database"}, "values": {"static_permittivity": 5.54, "electronic_permittivity": 1.91, "ionic_permittivity": 3.62, "refractive_index": 1.38, "principal_refractive_indices": [1.379, 1.386, 1.386], "birefringence": 0.007, "reflectance_below_the_gap": 0.026, "electronic_polarisability_Å3_per_formula_unit": 6.91, "static_permittivity_tensor": [[5.29, 0, 0], [0, 5.29, 0], [0, 0, 6.03]], "electronic_permittivity_tensor": [[1.92, 0, 0], [0, 1.92, 0], [0, 0, 1.9]], "born_charges_e": [{"site": "K1", "mean": 1.2, "tensor": [[1.22, 0, 0], [0, 1.22, 0], [0, 0, 1.16]]}, {"site": "K2", "mean": 1.18}, {"site": "Si", "mean": 3.33, "tensor": [[3.37, 0, 0], [0, 3.37, 0], [0, 0, 3.27]]}, {"site": "F1", "mean": -0.96, "tensor": [[-1.05, 0.12, -0.25], [0.12, -0.91, 0.15], [-0.24, 0.14, -0.91]]}, {"site": "F2", "mean": -0.95, "tensor": [[-1.0, 0.11, -0.15], [0.11, -0.88, 0.09], [-0.15, 0.09, -0.95]]}], "infrared_active_frequencies_cm-1": [87, 99, 128, 137, 150, 262, 397, 403, 468, 476, 483, 649, 717, 718], "permittivity_that_each_adds": [0.11, 0.78, 0.83, 0.41, 0.91, 0.0, 0.0, 0.0, 0.05, 0.09, 0.01, 0.0, 0.29, 0.14], "other_optical_frequencies_cm-1": [60, 73, 87, 98, 113, 118, 123, 148, 150, 267, 272, 275, 398, 401, 473, 478, 479, 649, 727, 796], "highest_polar_longitudinal_frequency_cm-1": 802}, "measured": ["Measured on K2SiF6 (cubic, Fm-3m): highest zone-centre phonon 722 cm⁻¹ (powder, infrared and INS).", "Measured on K2SiF6 (Fm-3m): refractive index 1.339 (single crystal, at 589 nm, 298 K).", "Measured on K2SiF6 (I1_1 type, Fm-3m): refractive index 1.3391 (at 589 nm)."], "ground_state": {"method": "r²SCAN", "program": "dft", "energy_above_hull_meV_per_atom": 0, "magnetic_order": "none"}, "notes_on_the_results": {"notes": ["Of the 3.62 that the ions add to the mean permittivity, 0.91 comes from the vibration at 150 cm⁻¹ (kinetic energy 78% K and 19% F), 0.83 from that at 128 cm⁻¹ (84% K and 15% F) and 0.78 from that at 99 cm⁻¹ (82% K and 15% F). The lowest vibration that adds 0.1 or more is at 87 cm⁻¹ (97% F), and adds 0.11. The polar vibrations' mean frequency, weighted by what each adds and taken over inverse squares, is 132 cm⁻¹.", "The lowest optical vibration's kinetic energy is 62% F, 24% K and 14% Si, and the highest one's 64% Si and 36% F."]}, "run_times": {"this_property": ["r²SCAN DFPT Γ-point phonons, permittivity and Born charges with their ground state (18 atoms, 48 k-points, further k-points of its own for the field's response): 27 s on 16 vCPUs (AMD EPYC)."]}}